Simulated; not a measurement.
{"material": "amorphous SiO₂/largely crystalline HfO₂ with an oxide layer of 50% Cs and 50% Te", "family": "dipole layers between amorphous silica and largely crystalline hafnia", "design": {"dopant": "Te", "codopant": "Cs", "share": 50}, "added_cations_1e14_per_cm2": {"Cs": 3.63, "Te": 3.63}, "method": "Learned potentials made this structure. NEP89 quenched the two films, and PET-MAD relaxed them, and then, with every mass set to 25 u, melted the middle of the stack at 5000 K, held it at 3200 K for 4.5 ps, cooled it to 1400 K in 9 ps and then to 100 K, and relaxed it. r²SCAN at 500 eV (PAW, Γ point, dipole correction) then relaxed it for up to 12 steps, towards 0.12 eV/Å. Atoms tagged 0 stayed where the potentials put them, and those tagged 2 moved as one body. The undoped stacks' and crystalline oxides' values were calculated beforehand in the DFT code, with the same PAW files. A threshold shift is the vacuum step of a blank, which is the same stack with a layer of HfO₂, less this stack's.", "check_against_measurements": "This method missed its check: for six elements, differences between mean shifts were 0.32 V off, where 0.25 was allowed and predicting no change gives 0.44. That supports a large change's direction, and not its size. The other quantities are unchecked. No measured shift was compared for Cs. No measured shift was compared for Te.", "limits": "There is no silicon channel, gate metal or fixed charge, and the layer was put at the interface by hand. The potentials have no explicit long-range electrostatics. PET-MAD's energies favour large dipoles more than r²SCAN's do, so it probably exaggerates differences between layers. The slab's free faces can set its gap. The melt's height is fixed by an assumed volume for each oxide, which the added thickness mostly repeats.", "note": "This is one small glass. Its step scatters from glass to glass by 0.6 to 1.2 V, depending on the layer, so only the mean of many is a prediction. A state's shares are as the DFT code divides it among the atoms, and another division would give other shares.", "zero_of_the_shifts": "The blank only adds HfO₂ to HfO₂, which should shift nothing, yet its vacuum step lies 0.26 ± 0.05 V from that of the stack with no layer, for an unknown cause. So the zero of these shifts is unsure by about that much, and those from the blank were mostly more negative than the measured ones.", "threshold_shift_of_all_cells_V": {"mean": -1.445, "standard_error": 0.093, "cells": 127, "mean_from_the_stack_with_no_layer": -1.183}, "r2SCAN": {"vacuum_step_hafnia_less_silica_eV": 1.573, "slab_gap_eV": 2.168, "highest_filled_state_shares": {"O": 0.77, "Si": 0.0, "Hf": 0.03, "Cs": 0.01, "Te": 0.19}, "lowest_empty_state_shares": {"O": 0.72, "Si": 0.26, "Hf": 0.0, "Cs": 0.01, "Te": 0.0}, "threshold_shift_V": -2.744, "largest_force_left_eV_per_angstrom": 0.104, "dopants": {"Cs": {"effective_coordination_number": 4.54, "oxygen_bond_angstrom": 3.008, "share_of_its_oxygens_on_Si": 0.14, "share_of_its_oxygens_on_Hf": 0.57}, "Te": {"effective_coordination_number": 2.99, "oxygen_bond_angstrom": 1.89, "share_of_its_oxygens_on_Si": 0.0, "share_of_its_oxygens_on_Hf": 0.64}}, "Si_O_Si_bridges": 48, "oxygens_on_one_Si": 0, "O_O_bonds": 0}, "structure_from_the_learned_potentials": {"cell_angstrom": [10.5, 10.5, 30.0], "elements": "O O O O O Si Si O O O O O O O Si O O Si O O O Si Si Si Si O O Si O O O Si O Si O O O O O O O Si O O O Si O Si O O Si Si O O Si O Si O O Si Si O O O Si O Si O O Si O Si Hf Hf Hf Hf Hf O O O O Hf O O Hf O Hf Hf Hf O O O O Hf O Hf O O O O O O O O O O O O O O O Hf Hf O Hf O Hf O O O Hf O Hf O O O O Hf O Hf O Hf Hf Hf O O O O O O O O O Hf Cs Te Cs O Cs O O O Cs O Te O O O Te O Te O", "tags": "111011110011111000011110100010110000011011011000010000010010110001100001212121212122212122111222111222212211211212212212111122111111212212212211111111111111111111", "positions_angstrom": [[2.855, 8.604, 12.486], [2.325, 7.498, 10.174], [2.162, 4.596, 9.896], [6.349, 4.383, 5.61], [7.07, 8.942, 9.222], [3.093, 7.25, 11.574], [1.848, 4.506, 11.473], [4.686, 7.179, 11.315], [3.03, 7.819, 5.962], [0.044, 4.913, 8.34], [10.36, 0.29, 9.805], [8.012, 3.524, 11.93], [8.602, 9.869, 11.522], [6.081, 5.08, 11.368], [2.414, 10.058, 11.852], [4.617, 9.996, 6.13], [5.6, 1.878, 5.616], [1.66, 4.864, 8.396], [2.139, 3.711, 7.364], [8.846, 2.869, 14.875], [7.365, 7.497, 11.338], [6.509, 3.534, 11.304], [2.455, 8.804, 9.222], [7.954, 4.515, 5.874], [6.1, 6.578, 10.793], [3.749, 8.804, 8.311], [10.024, 2.492, 7.296], [2.183, 3.877, 5.743], [6.494, 2.915, 9.807], [4.959, 3.397, 7.689], [0.818, 10.195, 12.214], [9.494, 3.193, 11.331], [3.728, 3.622, 5.313], [8.817, 10.15, 6.01], [9.662, 0.844, 5.278], [1.021, 2.878, 5.148], [1.15, 9.013, 8.308], [5.374, 2.666, 12.144], [6.269, 6.509, 9.18], [2.187, 6.271, 7.801], [0.248, 4.189, 11.734], [3.894, 2.192, 11.569], [5.723, 0.973, 8.088], [9.517, 8.349, 9.711], [2.594, 10.043, 10.253], [6.803, 7.678, 8.161], [1.872, 5.429, 5.335], [10.202, 9.527, 8.792], [5.679, 7.827, 6.992], [3.375, 0.807, 12.288], [5.149, 3.364, 6.061], [10.038, 2.383, 5.668], [9.385, 9.998, 7.511], [8.171, 4.303, 7.489], [5.798, 0.552, 6.506], [4.067, 2.096, 9.947], [9.48, 3.697, 8.237], [8.848, 3.365, 5.128], [9.808, 1.727, 11.929], [4.233, 8.568, 6.797], [8.106, 8.674, 10.477], [9.295, 3.149, 9.737], [7.244, 10.468, 6.127], [8.555, 5.945, 5.357], [9.135, 7.288, 6.077], [2.776, 3.291, 12.023], [5.29, 2.332, 8.865], [8.223, 7.359, 7.436], [0.26, 7.228, 6.254], [1.817, 6.752, 6.29], [8.934, 8.699, 5.275], [10.015, 0.238, 11.38], [0.962, 1.331, 24.436], [10.306, 4.934, 20.791], [3.556, 3.081, 23.351], [5.118, 8.33, 20.772], [8.805, 6.581, 23.328], [3.802, 3.091, 21.209], [2.44, 4.83, 23.056], [6.34, 3.184, 21.203], [7.685, 4.832, 23.043], [0.47, 4.615, 17.57], [4.927, 3.085, 24.825], [7.369, 10.075, 24.861], [6.221, 1.329, 24.447], [3.851, 10.094, 21.169], [3.557, 6.583, 23.348], [2.883, 3.048, 19.23], [8.803, 10.081, 23.327], [2.114, 3.079, 24.872], [9.509, 3.051, 18.146], [8.854, 8.29, 19.222], [1.294, 8.368, 19.191], [6.222, 4.831, 24.445], [10.172, 3.081, 24.803], [0.966, 4.828, 24.438], [1.727, 1.47, 19.818], [1.035, 9.965, 21.113], [6.326, 6.66, 20.563], [4.966, 1.337, 22.866], [4.967, 8.331, 22.864], [7.37, 6.581, 24.859], [2.112, 6.581, 24.865], [4.482, 1.751, 19.055], [7.686, 8.33, 23.04], [10.214, 1.334, 22.846], [0.621, 4.533, 15.427], [3.98, 4.879, 19.195], [10.214, 8.335, 22.848], [2.958, 10.352, 17.628], [3.807, 8.216, 19.294], [6.223, 8.328, 24.443], [2.483, 6.545, 19.532], [7.37, 3.082, 24.861], [0.966, 8.332, 24.436], [9.543, 3.057, 21.132], [3.555, 10.084, 23.348], [4.926, 10.084, 24.82], [1.923, 3.209, 17.488], [2.111, 10.082, 24.869], [8.005, 10.152, 19.002], [8.954, 6.548, 21.198], [10.373, 1.166, 20.686], [8.994, 10.103, 21.222], [10.173, 6.582, 24.802], [4.926, 6.583, 24.824], [7.454, 10.135, 17.154], [10.346, 8.351, 20.691], [1.77, 6.094, 17.705], [7.898, 6.506, 19.249], [6.295, 9.943, 20.279], [5.263, 4.804, 20.757], [8.803, 3.082, 23.328], [5.496, 1.499, 20.764], [2.438, 1.333, 23.053], [10.214, 4.829, 22.85], [5.007, 9.017, 16.056], [2.441, 8.335, 23.055], [4.964, 4.836, 22.865], [9.666, 5.56, 18.971], [10.17, 10.087, 24.802], [7.685, 1.33, 23.05], [6.606, 7.276, 17.863], [2.472, 9.961, 19.626], [2.331, 7.928, 15.723], [9.308, 4.652, 14.833], [7.084, 0.695, 14.3], [4.854, 1.353, 16.04], [3.774, 3.992, 15.371], [3.844, 6.533, 21.259], [9.812, 0.439, 18.928], [7.277, 1.669, 19.327], [0.393, 0.99, 16.343], [7.059, 4.56, 19.104], [4.895, 0.095, 17.37], [1.407, 4.42, 19.74], [1.043, 6.638, 20.984], [2.393, 5.894, 12.182], [6.479, 7.734, 16.032], [8.873, 5.253, 16.566], [7.645, 3.066, 18.04], [5.404, 6.389, 15.393]]}, "structure_after_r2SCAN": {"cell_angstrom": [10.5, 10.5, 30.0], "elements": "O O O O O Si Si O O O O O O O Si O O Si O O O Si Si Si Si O O Si O O O Si O Si O O O O O O O Si O O O Si O Si O O Si Si O O Si O Si O O Si Si O O O Si O Si O O Si O Si Hf Hf Hf Hf Hf O O O O Hf O O Hf O Hf Hf Hf O O O O Hf O Hf O O O O O O O O O O O O O O O Hf Hf O Hf O Hf O O O Hf O Hf O O O O Hf O Hf O Hf Hf Hf O O O O O O O O O Hf Cs Te Cs O Cs O O O Cs O Te O O O Te O Te O", "tags": "111011110011111000011110100010110000011011011000010000010010110001100001212121212122212122111222111222212211211212212212111122111111212212212211111111111111111111", "positions_angstrom": [[2.845, 8.605, 12.474], [2.326, 7.502, 10.165], [2.176, 4.592, 9.879], [6.349, 4.383, 5.61], [7.079, 8.94, 9.208], [3.095, 7.255, 11.571], [1.864, 4.501, 11.469], [4.686, 7.214, 11.28], [3.03, 7.819, 5.962], [0.044, 4.913, 8.34], [10.346, 0.292, 9.793], [8.006, 3.575, 11.884], [8.602, 9.862, 11.5], [6.028, 5.073, 11.332], [2.413, 10.061, 11.858], [4.617, 9.996, 6.13], [5.6, 1.878, 5.616], [1.66, 4.864, 8.396], [2.139, 3.711, 7.364], [9.062, 3.383, 14.629], [7.377, 7.467, 11.305], [6.504, 3.541, 11.296], [2.454, 8.813, 9.233], [7.954, 4.515, 5.874], [6.087, 6.575, 10.786], [3.749, 8.804, 8.311], [10.024, 2.492, 7.296], [2.183, 3.877, 5.743], [6.5, 2.924, 9.787], [4.959, 3.397, 7.689], [0.815, 10.208, 12.194], [9.493, 3.216, 11.345], [3.728, 3.622, 5.313], [8.817, 10.15, 6.01], [9.662, 0.844, 5.278], [1.021, 2.878, 5.148], [1.15, 9.013, 8.308], [5.389, 2.65, 12.122], [6.259, 6.511, 9.162], [2.187, 6.271, 7.801], [0.266, 4.197, 11.701], [3.906, 2.182, 11.58], [5.723, 0.973, 8.088], [9.516, 8.338, 9.691], [2.59, 10.052, 10.251], [6.803, 7.678, 8.161], [1.872, 5.429, 5.335], [10.202, 9.527, 8.792], [5.679, 7.827, 6.992], [3.389, 0.796, 12.283], [5.149, 3.364, 6.061], [10.038, 2.383, 5.668], [9.385, 9.998, 7.511], [8.171, 4.303, 7.489], [5.798, 0.552, 6.506], [4.072, 2.078, 9.946], [9.48, 3.697, 8.237], [8.848, 3.365, 5.128], [9.78, 1.734, 11.912], [4.233, 8.568, 6.797], [8.114, 8.661, 10.477], [9.313, 3.151, 9.732], [7.244, 10.468, 6.127], [8.555, 5.945, 5.357], [9.135, 7.288, 6.077], [2.78, 3.275, 11.987], [5.289, 2.332, 8.879], [8.223, 7.359, 7.436], [0.26, 7.228, 6.254], [1.817, 6.752, 6.29], [8.934, 8.699, 5.275], [10.005, 0.247, 11.376], [1.096, 1.505, 24.489], [10.422, 5.116, 20.846], [3.691, 3.255, 23.404], [5.26, 8.522, 20.828], [8.939, 6.755, 23.381], [3.936, 3.262, 21.238], [2.575, 5.004, 23.108], [6.47, 3.37, 21.196], [7.82, 5.006, 23.096], [0.603, 4.845, 17.593], [5.062, 3.259, 24.877], [7.504, 10.25, 24.914], [6.356, 1.504, 24.5], [3.988, 10.276, 21.219], [3.692, 6.757, 23.401], [2.977, 3.229, 19.3], [8.937, 10.255, 23.38], [2.248, 3.253, 24.925], [9.579, 3.27, 18.028], [9.01, 8.485, 19.26], [1.429, 8.552, 19.256], [6.356, 5.005, 24.497], [10.306, 3.255, 24.856], [1.101, 5.003, 24.491], [1.846, 1.643, 19.864], [1.179, 10.142, 21.171], [6.448, 6.852, 20.554], [5.101, 1.511, 22.918], [5.102, 8.505, 22.917], [7.505, 6.755, 24.912], [2.247, 6.756, 24.918], [4.571, 1.894, 19.089], [7.821, 8.504, 23.093], [10.348, 1.508, 22.899], [0.86, 4.865, 15.434], [4.106, 5.045, 19.229], [10.349, 8.509, 22.901], [3.087, 10.526, 17.649], [3.944, 8.407, 19.35], [6.358, 8.503, 24.496], [2.614, 6.738, 19.613], [7.504, 3.256, 24.914], [1.1, 8.506, 24.488], [9.678, 3.23, 21.153], [3.69, 10.258, 23.4], [5.06, 10.258, 24.872], [2.017, 3.401, 17.538], [2.246, 10.256, 24.921], [8.149, 10.34, 19.042], [9.074, 6.726, 21.227], [10.507, 1.347, 20.758], [9.136, 10.284, 21.253], [10.307, 6.756, 24.855], [5.06, 6.757, 24.877], [7.684, 10.331, 17.169], [10.481, 8.525, 20.758], [1.926, 6.29, 17.761], [8.038, 6.718, 19.269], [6.427, 10.138, 20.317], [5.382, 4.996, 20.806], [8.938, 3.256, 23.381], [5.603, 1.686, 20.82], [2.573, 1.508, 23.106], [10.349, 5.004, 22.903], [5.214, 9.272, 16.063], [2.576, 8.509, 23.107], [5.099, 5.01, 22.918], [9.779, 5.717, 19.005], [10.304, 10.261, 24.854], [7.82, 1.505, 23.102], [6.8, 7.52, 17.836], [2.601, 10.144, 19.702], [2.515, 8.15, 15.843], [9.6, 5.128, 14.787], [7.285, 1.145, 14.509], [4.957, 1.6, 16.117], [4.188, 4.463, 15.874], [3.981, 6.707, 21.297], [9.914, 0.705, 18.976], [7.37, 1.868, 19.294], [0.539, 1.184, 16.411], [7.155, 4.769, 19.054], [4.984, 0.322, 17.423], [1.529, 4.608, 19.797], [1.17, 6.813, 21.043], [2.411, 5.89, 12.151], [6.77, 8.107, 16.044], [9.112, 5.606, 16.525], [7.727, 3.264, 18.045], [5.84, 6.743, 15.245]]}, "run_times": ["melt and quench of 2 cells with the learned potential PET-MAD, 64 runs (162 atoms): 2,031 to 5,428 s each on 4 vCPUs (AMD EPYC, Intel Xeon).", "r²SCAN relaxation, 127 runs (162 atoms): 138 to 1,164 s each on 16 vCPUs (AMD EPYC, Intel Xeon).", "HSE06 single point, 4 runs (162 atoms): 661 to 1,314 s each on 16 vCPUs (AMD EPYC, Intel Xeon)."]}